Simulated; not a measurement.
{"formula": "V12Au3Si", "space_group": "Pmmm", "property": "magnetic ground state among collinear orders", "method": {"name": "r²SCAN", "program": "dft", "known_error": "On metals of V to Ni other than oxides and halides in our tests, it told rightly whether a magnet has a net moment or is an antiferromagnet in 82 of 96, made strong magnets' net moments 14% too large on average, and gave moments to 13 of 22 that have no magnetic order. Its competing phases and elements may have used any of our builds. Put on one zero, their energies agreed within 0.13 meV per atom in nine of ten, but about one magnetic run in fifty ended in another state."}, "notes": ["The moments are spins alone, and a site's is that within a sphere whose radius is about 0.4 of its atom's shortest bond.", "A label such as V1 counts that element's sites, in the structure's order.", "The values with spin–orbit coupling rest on a further run, with no atom moved and the spins started along c. All the others leave it out.", "Plain r²SCAN's moments in the antiferromagnetic metals that we tested were about right where the measured ones are large, but 1 to 2 μB too high where those are about 2 μB or less. Plain r²SCAN also gives moments, small or large, to many metals that have no magnetic order."], "caution": "Some of these results are doubtful; see the notes after them.", "structure": {"cell": {"a": 4.815, "b": 4.841, "c": 9.658}, "sites": [["V", "2i", 0.2495, 0, 0], ["V", "2j", 0.2627, 0, 0.5], ["V", "2r", 0, 0.5, 0.1243], ["V", "2r", 0, 0.5, 0.375], ["V", "4v", 0.5, 0.2541, 0.2616], ["Au", "1f", 0.5, 0.5, 0], ["Au", "2q", 0, 0, 0.2504], ["Si", "1h", 0.5, 0.5, 0.5]], "relaxed_in": "r²SCAN", "starting_structure": "a calculated one from the Alexandria database"}, "values": {"magnetic_order": "antiferromagnetic", "kind_of_order_is_decided_in_this_method": true, "net_moment_μB_per_formula_unit": 0.0, "site_moments_μB": {"V1": [1.21, -1.21], "V2": [0.67, -0.67], "V3": [0.93, -0.93], "V4": [0.99, -0.99], "V5": [0.53, -0.53], "Au2": [0.03, -0.03]}, "with_spin_orbit": {"sizes_of_spin_moments_μB": {"V": {"from": 0.52, "to": 1.2}}}, "without_it_on_the_same_k_points": {"sizes_of_spin_moments_μB": {"V": {"from": 0.53, "to": 1.21}}}, "list_of_orders": [{"order": "the ground state's order (spins opposed in all of the V2–V2 pairs at 2.31 Å, all of the V4–V4 pairs at 2.37 Å, all of the V3–V4 pairs at 2.44 Å and none of the V5–V5 pairs at 2.44 Å)", "energy_meV_per_magnetic_atom": -17.8}, {"order": "spins opposed in all of the V2–V2 pairs at 2.31 Å, all of the V4–V4 pairs at 2.37 Å, all of the V3–V4 pairs at 2.44 Å and all of the V5–V5 pairs at 2.44 Å", "energy_meV_per_magnetic_atom": -16.4}, {"order": "spins opposed in all of the V4–V4 pairs at 2.37 Å, all of the V3–V4 pairs at 2.44 Å and none of the V5–V5 pairs at 2.44 Å (0.5 to 1.2 μB on only 2/3 of the V)", "energy_meV_per_magnetic_atom": -13.7}, {"order": "parallel spins (0.2 to 0.5 μB on only 5/6 of the V)", "energy_meV_per_magnetic_atom": 0}]}, "ground_state": {"method": "r²SCAN", "program": "dft", "energy_above_hull_meV_per_atom": 12}, "notes_on_the_results": {"notes": ["By their coarse meshes of k-points, the list's energies can be several meV off.", "Spins are opposed in all of the V2–V2 pairs at 2.28 Å and in none of the V5–V5 pairs at 2.38 Å.", "This is the lowest state found from 67 collinear starts. The list's distances and energies, per V, are from rougher runs with fewer k-points, on the structure relaxed from parallel spins. With the two compared states relaxed and with the full k-points, this state lies 22 meV per V below parallel spins. The list leaves out further states, from −12.1 up.", "In its magnetic order, a distortion shifts atoms by up to 0.03 Å, which is averaged out in the structure that is given."]}}